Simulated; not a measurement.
{"formula": "KPtAgH6", "space_group": "P312", "property": "spin–orbit splittings at the band edges", "method": {"name": "r²SCAN with spin–orbit coupling", "program": "dft", "known_error": "In our tests on 11 semiconductors with no atom heavier than tellurium, r²SCAN's split-off energies were typically 5% under the measured ones (in Carrier and Wei, arXiv:cond-mat/0403409), while its gaps are usually too narrow, and its spin splittings have had only one test against measurement (Sakano et al., arXiv:1205.3005)."}, "notes": ["The bands, and so the gap, were made self-consistent with spin–orbit coupling, with no atom moved.", "Coordinates of k are in the reciprocal axes of the conventional cell.", "The remaining notes are on the crystal's structure and ground state.", "The gap in r²SCAN is typically 20 to 30% too narrow, by our tests."], "structure": {"cell": {"a": 5.047, "c": 5.409}, "sites": [["K", "1a", 0, 0, 0], ["Pt", "1d", "1/3", "2/3", 0.5], ["Ag", "1f", "2/3", "1/3", 0.5], ["H", "6l", 0.0627, 0.4072, 0.3221]], "relaxed_in": "r²SCAN", "starting_structure": "a calculated one from the Alexandria database"}, "values": {"r²SCAN_gap_without_the_coupling_eV": 2.27, "r²SCAN_gap_with_the_coupling_eV": 2.18, "valence_top_at": "near k = (0, 0, 0.42)", "conduction_bottom_at": "near k = (0.33, 0.33, 0.42)", "valence_spin_splitting_meV": 52, "valence_spin_splitting_coefficient_α_eV_Å": 0.28, "conduction_spin_splitting_meV": 57}, "ground_state": {"method": "r²SCAN", "program": "dft", "energy_above_hull_meV_per_atom": 49, "magnetic_order": "none"}, "notes_on_the_results": {"notes": ["Without the coupling, neither edge is a threefold level that lies clear of the other bands, so no split-off energy is given.", "Spins at the valence edge: the band's two branches lie 52 meV apart. The edge lies 0.097 Å⁻¹ from A, where time reversal makes them meet, and 14 meV higher than the band there. Near A they part by 2αk, with a linear coefficient α of 0.28 eV Å along [0 0 1] and next to nothing across it. The spins keep mostly to one axis, along [0 0 1]. Their component along it makes up 100% of their squared length, with each direction of k weighted by its splitting squared. Rashba's pattern makes up 0% of the spins' squared length, with the same weights.", "Spins at the conduction edge: the band's two branches lie 57 meV apart, with their spins along [0 0 1]. The edge is a valley away from the k-points at which time reversal makes them meet, so it has no linear coefficient. Of such points the band comes nearest to the edge at L, 277 meV higher, near which its branches part by 2αk, with α of 0.13 eV Å roughly across [0 2 −3] and next to nothing along it."]}, "run_times": {"this_property": ["r²SCAN+SOC single point with band energies (9 atoms, 81 k-points, with a search for the band edges over many further k-points): 10 s on 16 vCPUs (AMD EPYC)."]}}